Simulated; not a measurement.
{"formula": "TlPbVBr6", "space_group": "P312", "property": "effective masses", "method": {"name": "r²SCAN+U+rVV10 without spin–orbit coupling or phonons, as the bare bands' conductivity masses, averaged over each edge's carriers at 300 K", "program": "The DFT code and BoltzTraP2 26.3.1"}, "notes": ["A carrier's mass is the harmonic mean over directions.", "The distance to the next band is the least at one k-point, among the states within 0.1 eV of the edge.", "A density-of-states mass is that of one band with both spins which would hold as many carriers.", "Spin–orbit coupling on its heavy atoms can change the masses markedly.", "The moments are held in their order, which a real crystal may have lost at 300 K. Another order, even of nearly the same energy, can halve or double a heavy mass.", "These masses can depend strongly on the U, and with the same U two codes differed by a quarter in one of our tests. Real carriers in such a crystal may hop as small polarons, which are left out.", "Coordinates of k are in the reciprocal axes of the conventional cell.", "The remaining notes are on the crystal's structure and ground state.", "In our tests on five chlorides and bromides, the gap in r²SCAN with a U was up to 1.5 eV too narrow.", "r²SCAN+U+rVV10 can choose the wrong magnetic order, or give one to a crystal that really has none."], "caution": "Some of these results are doubtful; see the notes after them.", "values": {"electron_mass_mₑ": 5.2, "electron_masses_by_direction_mₑ": {"in the ab plane": 8.1, "along c": 3.0}, "electron_density_of_states_mass_mₑ": 4.7, "effective_density_of_conduction_states_at_300_K_per_cm3": 2.5e+20, "conduction_bottom_at": "near k = (0.67, −0.33, 0.05)", "distance_to_the_next_conduction_band_of_its_spin_eV": 1.06, "distance_to_the_conduction_bottom_of_the_other_spin_eV": 1.34, "hole_mass_mₑ": 3.5, "hole_masses_by_direction_mₑ": {"in the ab plane": 4.9, "along c": 2.2}, "hole_density_of_states_mass_mₑ": 4.9, "effective_density_of_valence_states_at_300_K_per_cm3": 2.7e+20, "valence_top_at": "near k = (0.33, 0.33, 0.14)", "distance_to_the_next_valence_band_of_its_spin_eV": 0.09, "distance_to_the_valence_top_of_the_other_spin_eV": 0.24}, "structure": {"cell": {"a": 7.319, "c": 6.652}, "sites": [["Tl", "1a", 0, 0, 0], ["Pb", "1d", "1/3", "2/3", 0.5], ["V", "1f", "2/3", "1/3", 0.5], ["Br", "6l", 0.3883, 0.0457, 0.7268]], "relaxed_in": "r²SCAN+U+rVV10 (U = 1 eV on V)", "starting_structure": "a calculated one from the Alexandria database"}, "ground_state": {"method": "r²SCAN+U+rVV10", "program": "dft", "energy_above_hull_meV_per_atom": 63, "magnetic_order": "ferromagnetic", "kind_of_order_is_decided_in_this_method": false}, "notes_on_the_results": {"notes": ["The gap of these bands, 0.99 eV, is well under HSE06's, 2.07, but HSE06 can overstate the gaps of such compounds, so either may be the nearer.", "The remaining notes are on the crystal's structure and ground state.", "The magnetic order is undecided, since the lowest states are too close to rank with confidence.", "The gap depends on the order: in r²SCAN+U+rVV10 and on the same k-points, another state, with opposed spins and no net moment, has a gap that is 0.13 eV wider."], "on_the_method": {"known_error": "We have no test on magnets or on bands as narrow as its electrons' and holes', whose masses depend strongly on the functional and the U, and whose real carriers often hop as small polarons."}}, "run_times": {"this_property": ["r²SCAN+U+rVV10 single point with band energies, 5 runs (9 atoms, 192 k-points, spin-polarised): from 19 s (bands at 2 k-points) to 1.7 min (bands at 320 k-points) on 16 vCPUs (Intel Xeon), summing to 4.4 min.", "BoltzTraP2, band interpolation and Boltzmann transport (9 atoms, 5 bands, 159 irreducible k-points): 4 s on 4 vCPUs (Intel Xeon).", "Together these used 71 vCPU-minutes."]}}